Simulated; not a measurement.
{"formula": "Co5Mn3O16", "space_group": "Cm", "property": "Bader charges", "method": {"name": "r²SCAN+U (U = 2.3 eV on Co and 1.7 eV on Mn), with Bader's analysis of the density", "program": "our DFT code", "known_error": "In our tests on over 100 crystals, our DFT code's and VASP's mean charges of an element differed by 0.01 e in the median, and by about 0.3 e at most, in perchlorates, where our DFT code's match a calculation with all the electrons."}, "notes": ["Sites are numbered by element in the order of the structure's list, and are given only where an element's atoms differ by 0.05 e or more.", "A Bader charge is not an oxidation state: in a salt it's usually smaller, and in an alloy it also counts how the atoms share the space.", "Our own script averages the atoms' charges, and gives any maximum of the density on a bond between two like atoms of a non-metal or metalloid to those atoms.", "The remaining notes are on the crystal's structure and ground state.", "In our tests on oxides, the gap in r²SCAN with a U missed measured ones by 0.5 eV on average, and was about as often too wide as too narrow.", "r²SCAN+U can choose the wrong magnetic order, or give one to a crystal that really has none."], "caution": "The crystal's structure or ground state is in some doubt; see the notes after the results.", "values": {"mean_charges_e": {"Co": 1.68, "Mn": 2.0, "O": -0.9}, "charges_of_unlike_sites_e": {"O1": -0.95, "O2": -0.89, "O3": -0.8, "O4": -0.9, "O5": -0.99, "O6": -0.95, "O7": -0.9, "O8": -0.89, "O9": -0.84, "O10": -0.85, "O11": -0.94, "O12": -0.93}, "mean_basin_volumes_Å3": {"Co": 6.7, "Mn": 6.6, "O": 11.1}}, "structure": {"cell": {"a": 9.669, "b": 5.621, "c": 8.495, "beta": 90.85}, "sites": [["Co", "2a", 0, 0, 0], ["Co", "2a", 0.1664, 0, 0.2811], ["Co", "2a", 0.5014, 0, 0.7787], ["Co", "4b", 0.4177, 0.2485, 0.5015], ["Mn", "2a", 0.6663, 0, 0.5061], ["Mn", "4b", 0.2494, 0.2482, 0.006], ["O", "2a", 0.1675, 0, 0.8912], ["O", "2a", 0.3127, 0, 0.1402], ["O", "2a", 0.3566, 0, 0.6309], ["O", "2a", 0.5003, 0, 0.3909], ["O", "2a", 0.662, 0, 0.8952], ["O", "2a", 0.8341, 0, 0.1147], ["O", "2a", 0.8358, 0, 0.6141], ["O", "2a", 1.0018, 0, 0.3996], ["O", "4b", 0.0723, 0.2791, 0.6366], ["O", "4b", 0.0913, 0.2158, 0.136], ["O", "4b", 0.2514, 0.2484, 0.3961], ["O", "4b", 0.4175, 0.2515, 0.8956]], "relaxed_in": "r²SCAN+U (U = 2.3 eV on Co and 1.7 eV on Mn)", "starting_structure": "a calculated one from the Materials Project"}, "ground_state": {"method": "r²SCAN+U", "program": "our DFT code", "energy_above_hull_meV_per_atom": 150, "magnetic_order": "antiferromagnetic"}, "notes_on_the_results": {"notes": ["The remaining notes are on the crystal's structure and ground state.", "In rougher runs, whose k-points may differ, another magnetic order lies only 1.9 meV per Co or Mn atom above the one that is given, and has a gap in r²SCAN+U that is about 0.3 eV narrower."]}, "run_times": {"this_property": ["Our DFT code, r²SCAN+U single point with Bader charges (48 atoms, 96 k-points, spin-polarised): 7.9 min on 16 vCPUs (AMD EPYC)."]}}